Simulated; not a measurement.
{"material": "amorphous Ta₅₃Si₂₁Al₁₃Ti₁₃ oxide", "nominal_atomic_percent": {"Al": 4.06, "O": 68.75, "Si": 6.56, "Ta": 16.56, "Ti": 4.06}, "how_its_cells_were_made": "The learned potential PET-MAD-S 1.6 cooled 6 melts of about 97 atoms (starting temperature 3800 to 4500 K) at 84 to 98 K/ps, with its pressure corrected to DFT's, to 45% of their starting temperature, and then to 300 K in a few ps. VASP, in r²SCAN+rVV10 without spin, then relaxed each glass's atoms and volume at 0 K. Springs kept the hot anions from pairing. So fast a quench leaves more disorder than a real glass has, and the composition may really crystallise or unmix.", "cell": "Number 1 of 6. One cell's values scatter about the glass's.", "atoms_in_the_cell": {"Al": 4, "O": 68, "Si": 7, "Ta": 16, "Ti": 4}, "structure": {"method": "A learned potential's quench, last relaxed in r²SCAN+rVV10 by our DFT code.", "cubic_cell_side_angstrom": 10.976, "positions_angstrom": {"Al": [[2.7, 4.74, 10.01], [0.07, 2.94, 10.5], [7.22, 1.05, 3.36], [1.31, 6.78, 0.56]], "O": [[3.48, 4.36, 3.22], [0.74, 6.57, 4.46], [9.92, 8.1, 6.0], [4.21, 2.19, 4.69], [10.29, 4.04, 0.71], [9.73, 9.8, 0.86], [8.22, 0.75, 1.93], [10.81, 1.97, 6.56], [6.62, 4.29, 8.09], [9.23, 4.58, 3.42], [5.73, 4.27, 4.7], [10.49, 7.65, 8.57], [1.57, 10.03, 9.86], [4.51, 9.57, 1.07], [4.81, 8.78, 4.11], [1.82, 3.44, 10.91], [4.89, 7.06, 1.87], [2.34, 2.96, 6.77], [1.16, 5.49, 1.83], [1.91, 0.95, 5.0], [3.28, 0.04, 2.82], [3.65, 8.01, 7.07], [3.39, 0.74, 10.57], [3.51, 5.14, 8.54], [10.6, 7.16, 0.61], [0.55, 0.32, 1.42], [7.38, 8.5, 5.02], [2.76, 7.67, 0.31], [9.78, 7.28, 2.92], [5.95, 9.59, 6.87], [7.41, 8.61, 2.21], [7.27, 6.83, 8.36], [5.6, 1.22, 2.68], [9.68, 10.22, 9.34], [0.43, 10.21, 7.15], [7.01, 0.11, 4.79], [0.43, 5.66, 6.95], [2.5, 0.91, 8.02], [0.23, 3.74, 8.84], [7.68, 1.63, 8.93], [8.03, 5.45, 6.16], [7.05, 6.14, 3.7], [3.61, 5.08, 0.52], [0.69, 1.45, 9.6], [3.71, 10.44, 5.99], [5.74, 4.47, 1.92], [4.05, 9.99, 8.66], [5.51, 6.12, 6.56], [6.06, 0.72, 0.2], [8.45, 10.21, 6.81], [7.45, 3.25, 0.22], [8.09, 8.1, 10.59], [1.2, 2.69, 2.86], [8.42, 6.02, 1.05], [9.92, 9.77, 3.53], [1.35, 9.23, 4.67], [9.76, 1.58, 10.92], [1.33, 5.91, 9.96], [10.04, 1.44, 3.83], [5.15, 1.78, 7.18], [0.6, 4.04, 4.95], [3.79, 2.43, 1.64], [9.16, 5.33, 9.41], [2.73, 8.39, 2.73], [5.93, 5.95, 10.69], [2.75, 5.56, 5.76], [7.84, 2.87, 6.03], [7.2, 2.8, 3.49]], "Si": [[6.89, 5.72, 7.27], [7.2, 9.9, 5.86], [3.71, 8.22, 1.46], [1.16, 5.43, 5.51], [2.85, 10.89, 9.28], [5.06, 5.6, 1.03], [4.38, 9.45, 7.17]], "Ta": [[7.71, 6.36, 10.19], [2.32, 3.76, 1.91], [10.73, 8.21, 4.39], [6.42, 7.85, 3.56], [4.44, 0.54, 1.17], [10.97, 10.86, 10.55], [5.12, 3.14, 3.21], [10.83, 5.84, 8.71], [3.08, 9.73, 4.08], [10.02, 5.4, 1.92], [0.51, 2.16, 4.71], [7.61, 4.42, 4.56], [3.45, 1.53, 6.22], [9.98, 9.34, 7.62], [6.86, 2.52, 7.52], [7.78, 1.58, 10.93]], "Ti": [[0.97, 2.25, 7.87], [3.79, 6.17, 7.08], [9.04, 8.18, 1.26], [9.99, 0.17, 2.4]]}}, "density": {"method": "The volume that VASP's r²SCAN+rVV10 gave after the learned potential's quench.", "known_error": "It was 4% from the measured density (root mean square) in 45 oxide glasses and dense films.", "g_per_cm3": 5.63}, "thermal_conductivity": {"method": "Calculated by the harmonic theory of Allen and Feldman, in r²SCAN+rVV10 without spin, by our plane-wave PAW DFT code. That relaxed the cell's atoms again at its volume, to 0.003 eV/Å, and found its force constants by perturbation theory, at 500 eV and Γ. They were interpolated to 4×4×4 wavevectors, with the long-ranged forces of the Born charges. A mode's diffusivity sums its couplings to the others by the heat flux, and we gave that sum's delta function a Gaussian's standard deviation of 1.2 meV, which is four spacings of the lower half of the modes. The modes have Bose–Einstein statistics, and the structure is frozen at every temperature. Anharmonicity, the long free paths of sound waves, any electrons' heat and a film's interfaces are left out.", "known_error": "It usually reads low, and it failed its check on films. For about 55 bulk oxide glasses at room temperature, it gave a median 0.8 of the measured value, and 0.65 to 1.1 for eight in ten. About a quarter of those were measured as diffusivities, which we multiplied by our own heat capacities. For 19 oxide and nitride films the median was 0.8 too, but that range was 0.5 to 1.6, and it predicted the changes between one laboratory's films no better than assuming none. In–Zn and In–Ga–Zn oxides read 0.45 to 0.75, and no oxide of Hf or Zr could be checked. Other temperatures are nearly unchecked, and the cold values can be much lower still, as Si₃N₄'s was at 100 K.", "at_300_k_w_per_m_k": 0.692, "along_x_y_and_z_at_300_k_w_per_m_k": [0.664, 0.705, 0.706], "by_temperature_w_per_m_k": {"100 K": 0.343, "150 K": 0.469, "200 K": 0.563, "250 K": 0.635, "300 K": 0.692, "400 K": 0.77, "500 K": 0.818, "600 K": 0.849}}, "dielectric_response": {"method": "Perturbation theory in r²SCAN+rVV10 by our DFT code, on a shifted 2×2×2 mesh, with the ions' part from the harmonic modes at Γ. One soft mode can dominate that part in a cell.", "known_error": "These weren't themselves checked against measurements. In 356 oxide cells both constants were a median 2% above those of a method in VASP, whose static constant erred by about 25% against measured oxides. That one was 1.6 to 1.8 times too high for five of nine films with much La or Zr, and only 0.4 to 0.6 of the four highest measured constants, those of Nb₂O₅, SrTa₂O₆, LaLuO₃ and a bismuth borate.", "electronic_dielectric_constant": 3.67, "static_dielectric_constant": 11.4, "mean_born_charges_e": {"Al": 3.08, "O": -2.19, "Si": 3.86, "Ta": 5.71, "Ti": 4.5}}, "run_times": ["r²SCAN+rVV10 relaxation, perturbation theory with a field and Allen–Feldman sums in our DFT code (99 atoms): 491 s on 16 vCPUs (AMD EPYC)."]}